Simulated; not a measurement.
{"material": "amorphous SiO₂/largely crystalline HfO₂ with an oxide layer of 75% Lu and 25% Ca", "family": "dipole layers between amorphous silica and largely crystalline hafnia", "design": {"dopant": "Ca", "codopant": "Lu", "share": 75}, "added_cations_1e14_per_cm2": {"Ca": 1.81, "Lu": 5.44}, "method": "Learned potentials made this structure. NEP89 quenched the two films, and PET-MAD relaxed them, and then, with every mass set to 25 u, melted the middle of the stack at 5000 K, held it at 3200 K for 4.5 ps, cooled it to 1400 K in 9 ps and then to 100 K, and relaxed it. r²SCAN at 500 eV (PAW, Γ point, dipole correction) then relaxed it for up to 12 steps, towards 0.12 eV/Å. Atoms tagged 0 stayed where the potentials put them, and those tagged 2 moved as one body. The undoped stacks' and crystalline oxides' values were calculated beforehand in the DFT code, with the same PAW files. A threshold shift is the vacuum step of a blank, which is the same stack with a layer of HfO₂, less this stack's.", "check_against_measurements": "This method missed its check: for six elements, differences between mean shifts were 0.32 V off, where 0.25 was allowed and predicting no change gives 0.44. That supports a large change's direction, and not its size. The other quantities are unchecked. No measured shift was compared for Ca. No measured shift was compared for Lu.", "limits": "There is no silicon channel, gate metal or fixed charge, and the layer was put at the interface by hand. The potentials have no explicit long-range electrostatics. PET-MAD's energies favour large dipoles more than r²SCAN's do, so it probably exaggerates differences between layers. The slab's free faces can set its gap. The melt's height is fixed by an assumed volume for each oxide, which the added thickness mostly repeats.", "note": "This is one small glass. Its step scatters from glass to glass by 0.6 to 1.2 V, depending on the layer, so only the mean of many is a prediction. A state's shares are as the DFT code divides it among the atoms, and another division would give other shares.", "zero_of_the_shifts": "The blank only adds HfO₂ to HfO₂, which should shift nothing, yet its vacuum step lies 0.26 ± 0.05 V from that of the stack with no layer, for an unknown cause. So the zero of these shifts is unsure by about that much, and those from the blank were mostly more negative than the measured ones.", "threshold_shift_of_all_cells_V": {"mean": -0.442, "standard_error": 0.078, "cells": 128, "mean_from_the_stack_with_no_layer": -0.178}, "r2SCAN": {"vacuum_step_hafnia_less_silica_eV": -0.437, "slab_gap_eV": 3.822, "highest_filled_state_shares": {"O": 0.95, "Si": 0.01, "Hf": 0.04, "Ca": 0.0, "Lu": 0.01}, "lowest_empty_state_shares": {"O": 0.6, "Si": 0.28, "Hf": 0.01, "Ca": 0.06, "Lu": 0.05}, "threshold_shift_V": -0.952, "largest_force_left_eV_per_angstrom": 0.119, "dopants": {"Ca": {"effective_coordination_number": 3.19, "oxygen_bond_angstrom": 2.265, "share_of_its_oxygens_on_Si": 0.75, "share_of_its_oxygens_on_Hf": 0.12}, "Lu": {"effective_coordination_number": 5.17, "oxygen_bond_angstrom": 2.211, "share_of_its_oxygens_on_Si": 0.44, "share_of_its_oxygens_on_Hf": 0.59}}, "Si_O_Si_bridges": 40, "oxygens_on_one_Si": 15, "O_O_bonds": 0}, "structure_from_the_learned_potentials": {"cell_angstrom": [10.5, 10.5, 29.0], "elements": "O O O Si O O Si Si O O O O O O Si O O Si Si O O O Si O O Si Si Si Si O O O Si Si O O O O O O O O O Si O Si O O O O O O Si Si Si O Si O Si O Si O O Si O Si Si O O O O O O O Hf O O O Hf O O O Hf O O O O Hf Hf Hf O Hf Hf Hf O Hf Hf O Hf O Hf Hf O O O Hf Hf O O O O O Hf O O O Hf O O O Hf Hf O Hf O Hf Hf O O O O O O O O O Hf O O O O O O O O Ca Lu O O Lu O O O Lu O Lu Lu O Ca O O Lu O", "tags": "0010101110110011100001100000111101010111100011001100110001111111000011002121222112111212221121211121112122122111121222122221211111122211222212121111111111111111111", "positions_angstrom": [[1.993, 1.491, 8.816], [4.124, 2.274, 7.419], [8.905, 9.407, 14.143], [9.264, 4.665, 5.895], [8.127, 0.937, 10.083], [5.684, 2.677, 5.388], [4.754, 8.925, 9.124], [3.764, 4.257, 11.045], [8.499, 3.513, 9.898], [8.797, 4.752, 7.449], [3.453, 8.991, 10.089], [0.591, 5.814, 9.611], [2.145, 7.383, 7.879], [10.11, 0.345, 8.571], [5.871, 6.11, 9.598], [6.954, 7.508, 14.471], [3.572, 3.385, 9.698], [0.971, 0.713, 7.809], [4.201, 2.12, 5.813], [4.209, 0.537, 5.451], [8.827, 8.846, 5.904], [3.523, 0.475, 13.556], [8.714, 10.298, 9.128], [0.707, 1.694, 6.526], [6.186, 9.282, 5.884], [2.077, 8.446, 6.646], [9.853, 7.606, 6.214], [4.667, 9.713, 6.272], [1.941, 0.231, 13.292], [2.234, 7.481, 12.0], [2.887, 10.155, 17.694], [6.642, 4.918, 8.791], [0.854, 7.152, 8.844], [8.198, 2.25, 10.968], [7.365, 2.613, 7.518], [4.268, 3.407, 12.305], [4.688, 10.034, 7.86], [0.914, 8.414, 9.91], [7.097, 6.892, 10.437], [7.198, 8.825, 12.254], [1.694, 10.023, 11.855], [10.065, 7.369, 7.841], [2.804, 2.816, 5.24], [7.881, 3.848, 8.436], [6.012, 9.36, 10.051], [1.254, 6.48, 16.882], [1.689, 9.894, 7.251], [1.978, 3.761, 7.517], [6.972, 2.376, 11.913], [0.068, 5.846, 12.588], [3.549, 8.567, 5.971], [7.71, 10.076, 7.908], [2.096, 8.718, 10.968], [7.223, 8.528, 10.715], [2.926, 2.761, 8.386], [8.186, 3.61, 5.222], [1.425, 3.113, 6.132], [5.138, 7.334, 8.761], [10.352, 2.473, 13.15], [1.223, 1.73, 13.219], [1.716, 5.994, 12.494], [9.642, 2.289, 11.763], [0.425, 7.426, 15.811], [7.386, 8.956, 13.867], [9.304, 6.249, 5.478], [7.235, 2.443, 5.896], [7.643, 9.903, 6.297], [7.726, 0.898, 5.606], [8.644, 8.938, 10.03], [2.239, 5.63, 13.958], [0.268, 4.088, 5.561], [0.856, 7.983, 5.663], [8.445, 4.933, 23.726], [0.289, 6.564, 18.227], [1.9, 3.18, 23.35], [7.647, 4.944, 20.0], [8.442, 1.434, 23.721], [0.429, 10.182, 21.964], [9.815, 8.431, 22.251], [10.205, 1.252, 20.102], [10.384, 10.444, 17.82], [0.427, 3.183, 21.962], [1.008, 10.12, 19.502], [5.738, 2.994, 14.608], [2.345, 8.395, 19.457], [3.152, 10.188, 21.767], [5.565, 10.146, 18.326], [1.901, 10.182, 23.352], [1.901, 6.68, 23.346], [7.152, 6.681, 23.354], [1.003, 4.993, 16.335], [1.498, 3.218, 19.585], [4.567, 8.433, 22.248], [9.169, 1.617, 18.332], [3.195, 8.433, 23.718], [6.578, 10.115, 20.062], [9.182, 5.029, 18.548], [2.252, 1.286, 19.629], [7.148, 3.181, 23.35], [8.02, 3.396, 18.156], [6.521, 3.22, 19.774], [6.823, 6.846, 16.4], [0.752, 1.432, 23.778], [7.566, 8.499, 19.863], [3.195, 4.931, 23.716], [9.815, 1.432, 22.25], [6.468, 10.328, 16.423], [6.004, 8.435, 23.778], [5.677, 3.18, 21.96], [8.256, 5.309, 15.91], [7.564, 1.325, 19.568], [1.392, 10.034, 14.655], [3.979, 1.427, 18.32], [3.154, 6.683, 21.762], [5.48, 3.103, 18.049], [5.68, 6.683, 21.964], [4.562, 1.431, 22.25], [0.754, 4.934, 23.776], [7.908, 1.22, 16.666], [8.403, 10.182, 21.767], [7.15, 10.182, 23.35], [9.813, 4.932, 22.251], [8.445, 8.432, 23.724], [6.668, 6.742, 19.835], [0.754, 8.429, 23.777], [1.264, 6.779, 20.0], [4.068, 8.459, 18.291], [4.686, 1.034, 16.345], [6.371, 10.207, 14.332], [10.492, 3.198, 18.271], [5.116, 4.868, 20.089], [8.402, 6.682, 21.768], [0.43, 6.681, 21.956], [6.003, 4.931, 23.775], [5.016, 1.512, 20.14], [10.336, 5.005, 20.202], [4.566, 4.931, 22.246], [6.001, 1.431, 23.777], [3.148, 3.177, 21.763], [3.194, 1.433, 23.726], [2.349, 5.095, 19.567], [8.399, 3.185, 21.766], [10.458, 8.461, 20.226], [5.681, 10.183, 21.958], [2.355, 4.93, 11.434], [9.338, 5.739, 10.738], [6.844, 3.514, 16.263], [2.885, 3.107, 18.059], [7.78, 8.815, 16.626], [3.436, 10.03, 15.598], [5.41, 6.872, 18.222], [4.978, 8.473, 20.183], [7.906, 6.527, 18.142], [10.186, 5.442, 14.79], [9.774, 3.345, 14.274], [5.375, 1.708, 13.139], [4.087, 4.962, 18.151], [5.471, 5.263, 16.216], [4.267, 4.707, 14.318], [4.887, 8.668, 16.31], [2.795, 6.843, 17.293], [9.924, 9.287, 15.931], [4.842, 5.454, 10.651]]}, "structure_after_r2SCAN": {"cell_angstrom": [10.5, 10.5, 29.0], "elements": "O O O Si O O Si Si O O O O O O Si O O Si Si O O O Si O O Si Si Si Si O O O Si Si O O O O O O O O O Si O Si O O O O O O Si Si Si O Si O Si O Si O O Si O Si Si O O O O O O O Hf O O O Hf O O O Hf O O O O Hf Hf Hf O Hf Hf Hf O Hf Hf O Hf O Hf Hf O O O Hf Hf O O O O O Hf O O O Hf O O O Hf Hf O Hf O Hf Hf O O O O O O O O O Hf O O O O O O O O Ca Lu O O Lu O O O Lu O Lu Lu O Ca O O Lu O", "tags": "0010101110110011100001100000111101010111100011001100110001111111000011002121222112111212221121211121112122122111121222122221211111122211222212121111111111111111111", "positions_angstrom": [[1.993, 1.491, 8.816], [4.124, 2.274, 7.419], [9.302, 9.548, 14.062], [9.264, 4.665, 5.895], [8.196, 0.929, 10.13], [5.684, 2.677, 5.388], [4.835, 8.941, 9.118], [3.856, 4.208, 11.054], [8.584, 3.506, 9.85], [8.797, 4.752, 7.449], [3.508, 9.043, 10.008], [0.591, 5.81, 9.606], [2.145, 7.383, 7.879], [10.11, 0.345, 8.571], [5.914, 6.131, 9.626], [7.316, 7.72, 14.471], [3.62, 3.348, 9.699], [0.971, 0.713, 7.809], [4.201, 2.12, 5.813], [4.209, 0.537, 5.451], [8.827, 8.846, 5.904], [3.839, 0.543, 13.534], [8.722, 10.294, 9.128], [0.707, 1.694, 6.526], [6.186, 9.282, 5.884], [2.077, 8.446, 6.646], [9.853, 7.606, 6.214], [4.667, 9.713, 6.272], [2.259, 0.29, 13.272], [2.537, 7.399, 11.833], [3.327, 10.46, 17.804], [6.673, 4.927, 8.824], [0.854, 7.152, 8.844], [8.406, 2.271, 10.959], [7.365, 2.613, 7.518], [4.485, 3.436, 12.306], [4.688, 10.034, 7.86], [0.975, 8.396, 9.944], [7.112, 6.9, 10.521], [7.426, 8.954, 12.246], [1.93, 9.935, 11.938], [10.065, 7.369, 7.841], [2.804, 2.816, 5.24], [7.881, 3.848, 8.436], [6.066, 9.364, 10.089], [1.742, 6.738, 16.889], [1.689, 9.894, 7.251], [1.978, 3.761, 7.517], [7.268, 2.474, 11.992], [0.305, 6.022, 12.597], [3.549, 8.567, 5.971], [7.71, 10.076, 7.908], [2.225, 8.694, 10.935], [7.296, 8.542, 10.74], [2.926, 2.761, 8.386], [8.186, 3.61, 5.222], [1.425, 3.113, 6.132], [5.228, 7.354, 8.753], [10.726, 2.576, 12.979], [1.558, 1.768, 13.012], [1.938, 6.012, 12.444], [9.9, 2.352, 11.654], [0.879, 7.658, 15.816], [7.759, 9.15, 13.836], [9.304, 6.249, 5.478], [7.235, 2.443, 5.896], [7.643, 9.903, 6.297], [7.726, 0.898, 5.606], [8.683, 8.905, 9.966], [2.516, 5.727, 13.908], [0.268, 4.088, 5.561], [0.856, 7.983, 5.663], [9.1, 5.236, 23.731], [0.82, 6.855, 18.255], [2.555, 3.483, 23.355], [8.255, 5.232, 20.024], [9.097, 1.736, 23.727], [1.084, 10.484, 21.97], [10.47, 8.733, 22.256], [10.806, 1.536, 20.068], [10.9, 10.714, 17.77], [1.082, 3.485, 21.968], [1.62, 10.418, 19.428], [6.142, 3.262, 14.592], [2.962, 8.662, 19.49], [3.807, 10.491, 21.772], [6.073, 10.46, 18.334], [2.556, 10.484, 23.357], [2.556, 6.982, 23.351], [7.807, 6.983, 23.359], [1.474, 5.236, 16.389], [2.044, 3.521, 19.611], [5.222, 8.736, 22.254], [9.726, 1.884, 18.325], [3.85, 8.736, 23.723], [7.172, 10.395, 20.053], [9.759, 5.283, 18.579], [2.842, 1.608, 19.685], [7.803, 3.483, 23.356], [8.565, 3.676, 18.143], [7.105, 3.512, 19.773], [7.333, 7.032, 16.386], [1.407, 1.734, 23.783], [8.169, 8.793, 19.811], [3.85, 5.233, 23.722], [10.47, 1.734, 22.256], [6.907, 10.584, 16.402], [6.659, 8.737, 23.784], [6.332, 3.482, 21.966], [8.703, 5.51, 15.833], [8.15, 1.608, 19.58], [1.702, 10.252, 14.702], [4.52, 1.737, 18.37], [3.809, 6.985, 21.768], [6.015, 3.363, 18.059], [6.334, 6.985, 21.969], [5.217, 1.733, 22.256], [1.409, 5.236, 23.781], [8.352, 1.47, 16.672], [9.058, 10.484, 21.772], [7.805, 10.484, 23.356], [10.468, 5.234, 22.256], [9.1, 8.734, 23.729], [7.262, 7.031, 19.812], [1.409, 8.731, 23.782], [1.85, 7.077, 20.001], [4.637, 8.753, 18.323], [5.118, 1.306, 16.316], [6.804, 10.446, 14.308], [11.036, 3.474, 18.289], [5.728, 5.176, 20.076], [9.057, 6.984, 21.773], [1.084, 6.983, 21.962], [6.658, 5.234, 23.78], [5.616, 1.82, 20.152], [10.94, 5.276, 20.212], [5.221, 5.234, 22.252], [6.656, 1.733, 23.782], [3.803, 3.479, 21.769], [3.849, 1.735, 23.732], [2.928, 5.39, 19.588], [9.054, 3.487, 21.772], [11.083, 8.784, 20.217], [6.336, 10.485, 21.963], [2.404, 4.797, 11.459], [9.437, 5.732, 10.878], [7.312, 3.727, 16.251], [3.426, 3.405, 18.076], [8.19, 9.049, 16.584], [3.781, 10.322, 15.684], [5.972, 7.174, 18.192], [5.611, 8.758, 20.183], [8.466, 6.761, 18.104], [10.668, 5.597, 14.8], [10.276, 3.528, 14.1], [5.701, 1.838, 13.247], [4.634, 5.245, 18.168], [5.928, 5.496, 16.214], [4.618, 4.897, 14.362], [5.274, 9.008, 16.323], [3.288, 7.11, 17.279], [10.325, 9.515, 15.899], [4.847, 5.47, 10.631]]}, "run_times": ["melt and quench of 2 cells with the learned potential PET-MAD, 64 runs (163 atoms): 2,431 to 6,362 s each on 4 vCPUs (AMD EPYC, Intel Xeon).", "r²SCAN relaxation, 128 runs (163 atoms): 152 to 1,458 s each on 16 vCPUs (AMD EPYC, Intel Xeon).", "HSE06 single point, 4 runs (163 atoms): 861 to 1,273 s each on 16 vCPUs (AMD EPYC, Intel Xeon)."]}